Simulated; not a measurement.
{"formula": "CuInV4S8", "space_group": "I-4m2", "property": "magnetocrystalline anisotropy and orbital moments", "method": {"name": "r²SCAN with spin–orbit coupling, in the projected form, by second variation, without the spins' canting", "program": "dft", "known_error": "Our tests hardly cover such a crystal, and so don't give its error. r²SCAN has no unique form for spins that can tilt. On 60 random magnets with small cells, in the DFT code but with older PAW data and coarser k-meshes, the spin–orbit part in its multicollinear form, which we trust less, differed from the projected form's by a median of 21%, and had the other sign for 6."}, "notes": ["These values belong to the calculated collinear order, which may well not be the real one, and another order would have others.", "An element's sites are numbered as they come in the structure.", "The remaining notes are on the crystal's structure and ground state.", "r²SCAN can choose the wrong magnetic order, or give one to a crystal that really has none."], "caution": "Some of these results are doubtful; see the notes after them.", "values": {"anisotropy_constant_MJ_per_m3": 0.018, "anisotropy_energy_meV_per_magnetic_atom": 0.0072, "easy_axis": "c", "direction_is_clear_of_the_known_error": false, "orbital_moments_μB": {"spins along c": {"V": -0.026}, "spins along a": {"V": -0.02}}}, "structure": {"cell": {"a": 7.218, "c": 9.885}, "sites": [["Cu", "2a", 0, 0, 0], ["In", "2c", 0, 0.5, 0.25], ["V", "8i", 0.2622, 0, 0.3557], ["S", "8i", 0.2189, 0, 0.6123], ["S", "8i", 0.2668, 0, 0.1215]], "relaxed_in": "r²SCAN", "starting_structure": "a calculated one, made by putting other elements into a structure from the Materials Project or the Crystallography Open Database and relaxing it with the learned potential PET-OMat"}, "ground_state": {"method": "r²SCAN", "program": "dft", "energy_above_hull_meV_per_atom": 0, "magnetic_order": "antiferromagnetic", "kind_of_order_is_decided_in_this_method": false}, "notes_on_the_results": {"notes": ["In the calculated order, spins are parallel out to 3.78 Å, and opposed in all of the V–V pairs at 3.91 Å. The real crystal's pattern can be another.", "These values may be far off, even in sign, since it is an insulator whose V has 1 of one spin's d orbitals, and none of the other's, over 80% full.", "Spin–orbit coupling is added to the collinear state by second variation. In r²SCAN the spin moments within atomic spheres are V ±1.69, S2 ±0.08 μB. Without spin–orbit coupling, and on a rough k-mesh, the gap is about 0.6 eV.", "The easy axis comes out as c. Spins at right angles to it, along a, cost 0.0072 meV per magnetic atom more, so K = 0.0180 MJ/m³, to within about 0.0002 from the k-points and their smearing. K is less than semilocal functionals usually miss by in an insulator, so which direction is easier isn't settled.", "In meV per magnetic atom, the energy along a less that along c is made of +0.0218 from spin–orbit coupling in second variation and −0.0146 from the dipolar fields between the atoms (without a sample's shape). Half the change in each element's spin–orbit energy is Cu −0.0074, In +0.0032, V +0.0256, S +0.0007. That splits what two elements cause together equally between them, and would add up to the first part if second order were exact.", "Orbital moments are means over a site's atoms, projected on orthogonalised (Löwdin) atomic orbitals, in second variation, and positive where parallel to the atom's spin.", "The dipolar part is summed over the spin density of the run without spin–orbit coupling. It leaves out each atom's field on itself, taking an atom to be all the points that lie nearest to it. With touching spheres as the atoms, it would be −0.0153 meV per magnetic atom, in place of −0.0146.", "In its projected form, r²SCAN sees the spin density only along the direction that is being tested, so a tilt of the spins away from that direction has no exchange field. Symmetry lets the spins cant when they lie along some of these directions. The projected form leaves out the energy of that canting, which can exceed the whole anisotropy, and reverse its sign. Second variation in the multicollinear form, which includes canting but can also give an ion a false anisotropy, above all one of spin ½, would make the whole energy along a less that along c −0.0110 meV per magnetic atom, in place of +0.0072, and a the easiest direction.", "The finest k-mesh has 256 points, with a smearing of 0.05 eV. The directions are compared by their free energies at that smearing. The PAW data and the cutoff, of 495 eV, are the defaults of the DFT code.", "The anisotropy is for 0 K, and includes the dipolar energy. We haven't tested the orbital moments against measurements. The anisotropy belongs to the distorted crystal, and can be quite different in space group F-43m, with which the relaxation began.", "The remaining notes are on the crystal's structure and ground state.", "The crystal's relaxation began in space group F-43m with 14 atoms in the primitive cell, and didn't keep that symmetry.", "The magnetic order is undecided, since the states that were compared may fill their orbitals differently.", "Against the structure on which the magnetic orders were first compared, the lowest one's relaxation strains the crystal by up to 1.9% and shifts atoms by up to 0.11 Å.", "Without a U, the gap in r²SCAN of a compound with moments on an open d shell can be several times too narrow."]}, "run_times": {"this_property": ["r²SCAN single point (28 atoms, 32 k-points, spin-polarised): 50 s on 8 vCPUs (Intel Xeon).", "NumPy and SciPy, dipolar sum over the spin density: 30 s on 8 vCPUs (Intel Xeon).", "r²SCAN single point with force-theorem magnetic anisotropy, continued from the converged state, 3 runs (28 atoms, 32 k-points, spin-polarised): from 87 s to 8.4 min (256-point k-mesh for the non-self-consistent bands) on 8 vCPUs (Intel Xeon), summing to 15 min.", "Together these used 2.2 vCPU-hours."]}}